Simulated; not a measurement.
{"formula": "Y2BiF11", "space_group": "Ibam", "property": "spin–orbit splittings at the band edges", "method": {"name": "r²SCAN with spin–orbit coupling", "program": "dft", "known_error": "In our tests on 11 semiconductors with no atom heavier than tellurium, r²SCAN's split-off energies were typically 5% under the measured ones (in Carrier and Wei, arXiv:cond-mat/0403409), while its gaps are usually too narrow, and its spin splittings have had only one test against measurement (Sakano et al., arXiv:1205.3005)."}, "notes": ["The bands, and so the gap, were made self-consistent with spin–orbit coupling, with no atom moved.", "The crystal has an inversion, which with time reversal keeps every level twofold, so no band's spins are split.", "Coordinates of k are in the reciprocal axes of the conventional cell.", "The remaining notes are on the crystal's structure and ground state.", "The gap of a halide in r²SCAN is typically 25 to 35% too narrow, by our tests."], "values": {"r²SCAN_gap_without_the_coupling_eV": 1.95, "r²SCAN_gap_with_the_coupling_eV": 1.99, "valence_top_at": "near k = (0.46, 0.04, 0)", "conduction_bottom_at": "Γ", "valence_spin_splitting_meV": 0, "valence_spin_splitting_coefficient_α_eV_Å": 0, "conduction_spin_splitting_meV": 0, "conduction_spin_splitting_coefficient_α_eV_Å": 0}, "structure": {"cell": {"a": 7.938, "b": 10.213, "c": 10.694}, "sites": [["Y", "8j", 0.1362, 0.3182, 0], ["Bi", "4a", 0, 0, 0.25], ["F", "4d", 0.5, 0, 0], ["F", "8j", 0.1291, 0.7209, 0], ["F", "16k", 0.0919, 0.1637, 0.1504], ["F", "16k", 0.2049, 0.064, 0.3585]], "relaxed_in": "r²SCAN", "starting_structure": "a calculated one from the Alexandria database"}, "ground_state": {"method": "r²SCAN", "program": "dft", "energy_above_hull_meV_per_atom": 73, "magnetic_order": "none"}, "notes_on_the_results": {"notes": ["Without the coupling, neither edge is a threefold level that lies clear of the other bands, so no split-off energy is given."]}, "run_times": {"this_property": ["r²SCAN+SOC single point with band energies (28 atoms, 3×3×3 k-mesh, with a search for the band edges over many further k-points): 21 s on 16 vCPUs (AMD EPYC)."]}}